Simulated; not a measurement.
{"formula": "BaAcNpN4", "space_group": "I4mm", "property": "refractive index and optical absorption", "method": {"name": "r²SCAN with spin–orbit coupling, by independent particles, with the shift that would give HSE06's gap without the coupling, and without excitons, local fields or phonons", "program": "dft", "known_error": "In our tests it missed 15 measured gaps of compounds of Tl, Pb or Bi by 0.4 eV on average, mostly too low, and eight refractive indices were 4% too high."}, "notes": ["Each transition is smeared by 0.1 eV, which limits how well an onset is placed.", "The remaining notes are on the crystal's structure and ground state.", "The ground state's two gaps alone don't show whether spin–orbit coupling has inverted the bands.", "With spin–orbit coupling a gap in r²SCAN is usually too narrow, unless the bands are inverted, so it needn't be nearer the real one than the gap without."], "values": {"refractive_index_at_long_wavelengths": 3.02, "electronic_permittivity": 9.1, "refractive_index_at_589_nm": 3.16, "refractive_index_at_589_nm_by_polarisation": {"across c": 3.24, "along c": 3.04}, "birefringence_at_long_wavelengths": 0.087, "birefringence_at_589_nm": 0.199, "abbe_number": null, "onset_of_direct_absorption_at_1_per_μm_eV": 1.23, "onset_above_band_gap_eV": 0.13, "onset_of_direct_absorption_at_10_per_μm_eV": 1.72, "direct_absorption_at_589_nm_per_μm": 13, "efficiency_of_an_ideal_solar_cell_0.5_μm_thick_by_direct_absorption_percent": 28.1}, "structure": {"cell": {"a": 4.303, "c": 13.275}, "sites": [["Ba", "2a", 0, 0, 0], ["Ac", "2a", 0, 0, 0.2901], ["Np", "2a", 0, 0, 0.6455], ["N", "2a", 0, 0, 0.4938], ["N", "2a", 0, 0, 0.7982], ["N", "4b", 0, 0.5, 0.156]], "relaxed_in": "r²SCAN", "starting_structure": "a calculated one from the Alexandria database"}, "ground_state": {"method": "r²SCAN", "program": "dft", "energy_above_hull_meV_per_atom": 58, "magnetic_order": "none"}, "notes_on_the_results": {"notes": ["Every transition is moved up by 1.04 eV, which without the coupling would make the least direct gap 1.63 eV, as in HSE06. The coupling narrows r²SCAN's least direct gap by 0.40 eV, to 0.19 eV, which the shift makes 1.23 eV. It narrows r²SCAN's band gap by 0.53 eV, and the same change turns the 1.63 eV in HSE06 into 1.10 eV.", "The polarisations' onsets lie close together: their spread, from where one reaches 1 per μm to where all do, is 0.03 eV.", "Up to 8 eV, the mean ε₂, smoothed by 0.1 eV, has peaks of 6.9 at 3.0 eV and 11 at 6.8 eV.", "Light of 589 nm lies above the direct gap, so the index there is the real part of a complex one, which we haven't tested and which can change fast with the wavelength. The mean index doesn't rise from 656 nm to 486, where it is 3.19 and 3.13, so it has no Abbe number.", "Sunlight (AM1.5G) offers 44.2 mA/cm² above the band gap of 1.10 eV, of which a film 500 nm thick on a mirror, with no reflection at its front, absorbs 37.8 by direct transitions. With only the radiative loss of a perfect absorber with that gap, a film's efficiency would be 28.1%. That is as uncertain as the absorption near the edge.", "Without the coupling, by the same functional and shift, absorption would reach 1 per μm at 1.69 eV, which is 0.06 eV above its band gap of 1.63 eV; at 589 nm the absorption would be 5.5 per μm and the index 3.51; a film's efficiency would be 28.3%.", "With an empty 5f shell, the real absorption can begin far under HSE06's gap. UO₃'s begins about 1 eV under it (Wei et al., Chem. Sci. 16, 6744, 2025), and uranyl salts absorb from 2.5 eV (Skrodzki et al., Sci. Rep. 8, 11629, 2018), though our HSE06 gives UO₂F₂ a gap of 5.0 eV. The shift exceeds the unshifted direct gap with the coupling, so the strength of the absorption near the edge is uncertain. The coupling could be strong enough here to have inverted the bands, which this crystal's symmetry wouldn't show. If it has, this isn't an ordinary insulator's spectrum. r²SCAN misplaces the f levels of Np, so the transitions from or to them are unreliable.", "HSE06's own gap with the coupling is 0.85 eV, where this spectrum takes 1.10.", "The remaining notes are on the crystal's structure and ground state.", "At its size, the gap in r²SCAN is typically 20 to 40% too narrow, by our tests, and can be under half the real one."]}, "run_times": {"this_property": ["r²SCAN single point (7 atoms, 72 k-points): 12 s on 4 vCPUs (Intel Xeon).", "HSE06 single point with band energies (7 atoms, 147 k-points, bands at 7 k-points): 4.9 min on 16 vCPUs (Intel Xeon).", "r²SCAN+SOC single point with band energies (7 atoms, 147 k-points, with a search for the band edges over many further k-points): 33 s on 16 vCPUs (Intel Xeon).", "r²SCAN+SOC ground state and band symmetries (7 atoms, 6×6×6 k-mesh): 27 s on 16 vCPUs (Intel Xeon).", "r²SCAN+SOC single point with independent-particle optics (7 atoms, 432 k-points, 27,648-point k-mesh for the optics, 110 empty bands): 35 min on 32 vCPUs (Intel Xeon).", "r²SCAN single point with independent-particle optics (7 atoms, 432 k-points, 27,648-point k-mesh for the optics, 55 empty bands): 11 min on 16 vCPUs (Intel Xeon).", "r²SCAN single point with independent-particle optics (7 atoms, 256 k-points, 55 empty bands, k·p interpolation between the k-points): 3.6 min on 4 vCPUs (Intel Xeon).", "Together these used 24 vCPU-hours."]}}